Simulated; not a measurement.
{"formula": "Sr2AgCuO4", "space_group": "P4/mmm", "property": "Seebeck coefficient against doping and temperature", "of": {"carriers": "holes"}, "method": {"name": "Boltzmann equation at a constant relaxation time, on r²SCAN's bands with spin–orbit coupling", "program": "The DFT code and BoltzTraP2 26.3.1", "known_error": "In our tests on six undoped semimetals at 300 K, it had the wrong sign in four, and missed the measured coefficients by 9 to 177 μV/K. In later tests with the DFT code on ScAs and WSi₂, whose bands overlap by over 1 eV, it had the right signs, and missed their small coefficients by up to 7 μV/K. Our only test on a doped crystal whose bands overlap by over 0.1 eV in r²SCAN was Cu₃SbSe₄, which is really a semiconductor, and there it missed measured coefficients by up to 340 μV/K."}, "notes": ["Each mass is that of one parabolic band with as many holes and the same conductivity or Seebeck coefficient. Those are of the holes alone, and count the undoped crystal's own among them.", "While one sign of carrier conducts, the coefficient depends on how the relaxation time changes with energy, and not on its length. The second set of values has scattering in proportion to the density of states, which in doped crystals missed measurements by more, nearly always falling short, and sometimes had the wrong sign. Among undoped semimetals it had the measured sign in CoSi, NbP, NbAs, TaAs and ScAs, but on r²SCAN's bands not in Fe₂VAl.", "Doping only moves the Fermi level in the static crystal's bands, which is crude at 10²¹ per cm³. Phonon drag and polarons are left out, and whether the crystal can be so doped or so heated isn't calculated.", "The remaining notes are on the crystal's structure and ground state.", "r²SCAN binds monovalent Cu in oxides too weakly against divalent Cu and the metal, by about 0.1 eV for each Cu atom in our test against measurement. So it makes Cu₂O unstable against CuO and Cu, though the real one is stable."], "caution": "Some of these results are doubtful; see the notes after them.", "values": {"net_doping_per_cm3": [1e+18, 1e+19, 1e+20, 1e+21], "seebeck_coefficient_microvolt_per_K": {"300 K": [7, 7, 6, 5], "600 K": [13, 13, 13, 10], "900 K": [18, 18, 17, 15]}, "seebeck_coefficient_with_scattering_by_density_of_states_microvolt_per_K": {"300 K": [6, 6, 6, 2], "600 K": [9, 9, 9, 5], "900 K": [5, 5, 5, 4]}, "seebeck_coefficient_by_axis_microvolt_per_K": {"a": {"300 K": [7, 7, 7, 5], "600 K": [13, 13, 13, 10], "900 K": [18, 18, 18, 15]}, "c": {"300 K": [-4, -4, -5, -9], "600 K": [-2, -2, -4, -13], "900 K": [2, 2, 0, -9]}}, "conductivity_over_relaxation_time_1e18_per_ohm_m_s": {"300 K": [200, 210, 210, 220], "600 K": [200, 200, 210, 220], "900 K": [200, 200, 200, 220]}, "conductivity_over_relaxation_time_by_axis_1e18_per_ohm_m_s": {"a": {"300 K": [300, 300, 310, 330], "600 K": [300, 300, 300, 320], "900 K": [300, 300, 300, 320]}, "c": {"300 K": [8.8, 8.8, 8.7, 8.0], "600 K": [8.4, 8.4, 8.4, 7.9], "900 K": [8.0, 8.0, 8.0, 7.8]}}, "undoped_seebeck_coefficient_microvolt_per_K": {"300 K": 7, "600 K": 13, "900 K": 18}, "undoped_seebeck_coefficient_with_scattering_by_density_of_states_microvolt_per_K": {"300 K": 6, "600 K": 9, "900 K": 5}, "undoped_seebeck_coefficient_by_axis_microvolt_per_K": {"a": {"300 K": 7, "600 K": 13, "900 K": 18}, "c": {"300 K": -4, "600 K": -2, "900 K": 2}}, "undoped_conductivity_over_relaxation_time_1e18_per_ohm_m_s": {"300 K": 200, "600 K": 200, "900 K": 200}, "undoped_conductivity_over_relaxation_time_by_axis_1e18_per_ohm_m_s": {"a": {"300 K": 300, "600 K": 300, "900 K": 300}, "c": {"300 K": 8.8, "600 K": 8.4, "900 K": 8.0}}, "undoped_carriers_of_each_sign_per_cm3": {"300 K": 1.4e+21, "600 K": 1.5e+21, "900 K": 1.5e+21}, "fermi_level_below_the_valence_band_top_eV": {"300 K": [0.28, 0.28, 0.29, 0.37], "600 K": [0.28, 0.28, 0.29, 0.37], "900 K": [0.28, 0.28, 0.29, 0.37]}, "conductivity_mass_in_electron_masses": {"300 K": [0.33, 0.33, 0.34, 0.38], "600 K": [0.34, 0.34, 0.35, 0.39], "900 K": [0.36, 0.36, 0.37, 0.41]}, "seebeck_mass_in_electron_masses": {"300 K": [0.98, 0.97, 0.96, 0.85], "600 K": [1.0, 1.0, 0.99, 0.88], "900 K": [1.0, 1.0, 1.0, 0.9]}, "highest_power_factor_over_relaxation_time_1e10_W_per_m_K2_s": {"300 K": 0.9, "600 K": 3.5, "900 K": 6.4}, "doping_at_that_power_factor_per_cm3": {"300 K": 1e+17, "600 K": 1e+17, "900 K": 1e+17}, "seebeck_coefficient_at_that_power_factor_microvolt_per_K": {"300 K": 7, "600 K": 13, "900 K": 18}, "overlap_of_these_bands_eV": 0.88}, "structure": {"cell": {"a": 5.743, "c": 3.392}, "sites": [["Ag", "1a", 0, 0, 0], ["Sr", "2e", 0, 0.5, 0.5], ["Cu", "1c", 0.5, 0.5, 0], ["O", "4j", 0.2666, 0.2666, 0]], "relaxed_in": "r²SCAN", "starting_structure": "a calculated one, made by putting other elements into a structure from the Materials Project or the Crystallography Open Database and relaxing it with the learned potential PET-OMat"}, "ground_state": {"method": "r²SCAN", "program": "dft", "energy_above_hull_meV_per_atom": 11, "magnetic_order": "none"}, "notes_on_the_results": {"notes": ["The undoped crystal's own electrons and holes change the coefficient by 10 μV/K or more up to 10²¹ per cm³ at 300 K, up to 10²¹ at 600 K and up to 10²¹ at 900 K, and the second set's often at heavier doping and lower temperature too. Those values hang on the overlap, and on giving electrons and holes the same relaxation time. r²SCAN can close a real gap. HSE06 gives these bands no gap.", "The bands have an overlap of 0.88 eV, against an overlap of 0.89 eV without spin–orbit coupling. A narrow gap or an overlap can change much with the method, and these results with it.", "Within 0.3 eV of their top, the valence bands have maxima at R (2 valleys). Valleys with a barrier of under 15 meV between them count as one.", "BoltzTraP2 interpolated the bands from 753 k-points that symmetry leaves distinct, and misses further points in and around the overlap by about 3 meV.", "If the real crystal has a gap, even HSE06 may leave it too narrow or closed, since the structure was relaxed without one, which can move the bonds that set it.", "The undoped values hang on the overlap, and the coefficient above all on the assumption that electrons and holes have the same relaxation time.", "The values without an axis are for grains of all orientations side by side. It can conduct under 5% as well along c as it does at best, so the coefficient there is of little use, and a few carriers of the other sign can set it.", "The highest power factor is sought among the dopings of 10¹⁷ to 10²¹ per cm³ that give the coefficient the carriers' own sign, and leave the Fermi level within 0.5 eV of the overlap. At 300, 600 and 900 K it is still rising at one of those limits. At 300, 600 and 900 K its coefficient is under 100 μV/K in size, so the carriers' own conduction of heat would leave a poor thermoelectric.", "The remaining notes are on the crystal's structure and ground state.", "The crystal's relaxation began in space group C2/m with 8 atoms in the primitive cell, and ended within 0.03 Å of the higher symmetry of space group P4/mmm.", "By the formula's charges, there are holes on its Cu, its Ag or its anions, which r²SCAN may spread too far. So the real crystal may have moments or a gap, as most other salts with such holes do in our calculations."]}, "run_times": {"this_property": ["r²SCAN+SOC single point with band energies, 4 runs (8 atoms, 432 k-points): from 11 s (bands at 48 k-points) to 28 s (bands at 246 k-points) on 16 vCPUs (AMD EPYC), summing to 92 s.", "BoltzTraP2, band interpolation and Boltzmann transport (8 atoms, 8 bands, 753 irreducible k-points): 28 s on 4 vCPUs (AMD EPYC).", "BoltzTraP2, band interpolation and search for valleys (8 atoms, 8 bands, 753 irreducible k-points): 21 s on 4 vCPUs (AMD EPYC).", "Together these used 28 vCPU-minutes."]}}